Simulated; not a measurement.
{"formula": "KBBr3", "space_group": "P2_1/c", "property": "electric field gradients and quadrupole couplings", "method": {"name": "r²SCAN+rVV10", "program": "dft", "known_error": "In our tests on 74 crystals, 83 quadrupole couplings of various elements lay typically 10% from the measured ones, and within 25% four times in five, though small ones can be far off."}, "notes": ["The gradients are for atoms at rest. Vzz is the tensor's principal value of largest size. A coupling is the size of eQVzz/h, for the isotope's tabulated quadrupole moment Q (Stone, IAEA, INDC(NDS)-0833, 2021). A site's number counts its element's sites in the structure's order.", "The remaining notes are on the crystal's structure and ground state.", "The gap of a halide in r²SCAN+rVV10 is typically 25 to 35% too narrow, by our tests."], "values": {"sites": {"K": {"Vzz_1e21_V_per_m2": 0.62, "asymmetry": 0.74, "isotope": "39K", "quadrupole_coupling_size_MHz": 0.899, "highest_NQR_line_MHz": 0.488}, "B": {"Vzz_1e21_V_per_m2": -2.34, "asymmetry": 0.02, "isotope": "11B", "quadrupole_coupling_size_MHz": 2.3, "highest_NQR_line_MHz": 1.15}, "Br1": {"Vzz_1e21_V_per_m2": 40.9, "asymmetry": 0.08, "Vzz_axis": "towards a neighbouring B", "isotope": "79Br", "quadrupole_coupling_size_MHz": 305, "highest_NQR_line_MHz": 153}, "Br2": {"Vzz_1e21_V_per_m2": 41.0, "asymmetry": 0.08, "Vzz_axis": "towards a neighbouring B", "isotope": "79Br", "quadrupole_coupling_size_MHz": 306, "highest_NQR_line_MHz": 153}, "Br3": {"Vzz_1e21_V_per_m2": 41.0, "asymmetry": 0.06, "Vzz_axis": "towards a neighbouring B", "isotope": "79Br", "quadrupole_coupling_size_MHz": 306, "highest_NQR_line_MHz": 153}}}, "structure": {"cell": {"a": 6.97, "b": 7.538, "c": 12.428, "beta": 123.22}, "sites": [["K", "4e", 0.2165, 0.0796, 0.2521], ["B", "4e", 0.0756, 0.5898, 0.0448], ["Br", "4e", 0.1407, 0.213, 0.9662], ["Br", "4e", 0.2694, 0.7, 0.9827], ["Br", "4e", 0.295, 0.5268, 0.2366]], "relaxed_in": "r²SCAN+rVV10", "starting_structure": "a calculated one from the Alexandria database"}, "ground_state": {"method": "r²SCAN+rVV10", "program": "dft", "energy_above_hull_meV_per_atom": 20, "magnetic_order": "none"}, "notes_on_the_results": {"notes": ["By Löwdin's projections, Br1's p orbital along the axis of Vzz holds 1.46 electrons, and the two across it 1.92 each on average; Br2's p orbital along the axis of Vzz holds 1.46 electrons, and the two across it 1.93 each on average; Br3's p orbital along the axis of Vzz holds 1.46 electrons, and the two across it 1.92 each on average. These counts move charge from anions to cations, so they compare only between sites with like neighbours, and to about 0.03 electron. In our tests such counts followed large changes of a gradient, but not always those of about 10%."]}, "run_times": {"this_property": ["r²SCAN+rVV10 single point with electric field gradients (20 atoms, 72 k-points): 10 s on 16 vCPUs (AMD EPYC).", "r²SCAN+rVV10 single point (20 atoms, 72 k-points): 11 s on 16 vCPUs (AMD EPYC).", "Together these used 5.6 vCPU-minutes."]}}